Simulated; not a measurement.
{"formula": "La4RuSi", "space_group": "C2/c", "property": "electric field gradients and quadrupole couplings", "method": {"name": "r²SCAN", "program": "dft", "known_error": "In our tests on 74 crystals, none a known magnet or with a U, 83 quadrupole couplings lay typically 10% from the measured ones, but small ones can be far off, and in four salts with nearly degenerate d orbitals Fe's Mössbauer splittings were mostly 1.6 to 3 times too large."}, "notes": ["The gradients are for atoms at rest. Vzz is the tensor's principal value of largest size. A coupling is the size of eQVzz/h, for the isotope's tabulated quadrupole moment Q (Stone, IAEA, INDC(NDS)-0833, 2021). A site's number counts its element's sites in the structure's order.", "The gradients are those of the magnetic state, whose order, uneven filling of the orbitals or slight distortion can give a site a gradient or an asymmetry that the structure's symmetry forbids. Where it makes a site's atoms differ, the largest is given. An NQR line leaves out the hyperfine field of that order, which would split it."], "caution": "Some of these results are doubtful; see the notes after them.", "structure": {"cell": {"a": 9.104, "b": 14.096, "c": 6.451, "beta": 121.52}, "sites": [["La", "8f", 0.1215, 0.1857, 0.0826], ["La", "8f", 0.2179, 0.4372, 0.3166], ["Ru", "4e", 0, 0.0061, 0.25], ["Si", "4e", 0, 0.6254, 0.25]], "relaxed_in": "r²SCAN", "starting_structure": "a calculated one from the Alexandria database"}, "values": {"sites": {"La1": {"Vzz_1e21_V_per_m2": -8.34, "asymmetry": 0.29, "Vzz_axis": "at 45° to its shortest bond (to Si)", "isotope": "139La", "quadrupole_coupling_size_MHz": 41.6, "highest_NQR_line_MHz": 8.83}, "La2": {"Vzz_1e21_V_per_m2": 7.3, "asymmetry": 0.9, "Vzz_axis": "at 71° to its shortest bond (to Ru)", "isotope": "139La", "quadrupole_coupling_size_MHz": 36.4, "highest_NQR_line_MHz": 7.11}, "Ru": {"Vzz_1e21_V_per_m2": 14.6, "asymmetry": 0.15, "isotope": "101Ru", "quadrupole_coupling_size_MHz": 162, "highest_NQR_line_MHz": 48.5}, "Si": {"Vzz_1e21_V_per_m2": 2.56, "asymmetry": 0.37}}}, "ground_state": {"method": "r²SCAN", "program": "dft", "energy_above_hull_meV_per_atom": 61, "magnetic_order": "ferromagnetic", "kind_of_order_is_decided_in_this_method": false}, "notes_on_the_results": {"notes": ["At Ru and Si, a coarser mesh of k-points may change the gradient by up to a quarter, or by 0.04 × 10²¹ V/m² where it is small.", "Where the asymmetry is near 1, Vzz's sign and axis say little.", "The remaining notes are on the crystal's structure and ground state.", "The magnetic order is undecided, since a rougher run with opposed spins, which are slight within the atomic spheres, ended near or below parallel spins and wasn't followed up. DFT often gives a metal weak moments that the real one lacks, so this one's may not be real."]}, "run_times": {"this_property": ["r²SCAN single point with electric field gradients, 2 runs (12 atoms, spin-polarised): 87 s (288 k-points) and 2.2 min (540 k-points) on 16 vCPUs (AMD EPYC)."]}}